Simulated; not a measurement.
{"material": "amorphous Al₀.₈Ta₀.₂O₁.₇ on GaN", "family": "amorphous insulators on GaN and silicon carbide", "design": {"channel": "GaN", "host": "Al", "guest": "Ta", "share": 0.2, "nitrogen": 0}, "what": "one cell of amorphous Al₀.₈Ta₀.₂O₁.₇", "formula": "Al35Ta9O75", "method": "Quenched from the melt with the learned potential PET-MAD, which also gave the vibrations, and relaxed with its cell in r²SCAN (our DFT code). The gap with vibrations is from one snapshot, so its difference from the gap at rest is noisy. A gap is at Γ. It passes over one filled level for every 20 anions, and up to as many empty ones that are spread over fewer than ten atoms. The number of empty levels that are passed over is 2 in r²SCAN, 3 in HSE06, and in dielectric-dependent PBE0 3 at rest and 1 in the snapshot. So those four gaps may not all end on the same level. With 1 empty level passed over in each, and the same filled ones, the gaps would be 4.02, 5.15, 6.76 and 6.84 eV. Our DFT code is version 0.2.0, and VASP is version 6.6.1, in our patched build r10. PET-MAD gives forces in two ways, as the gradient of its energy and by a quicker direct prediction, which needn't agree with it. This cell was quenched with the gradient, and the glasses in the method's own check against measurements with the direct forces. The optical permittivity is from r²SCAN in VASP.", "check_against_measurements": {"summary": "Barriers for holes were compared with 18 photoemission values from three groups, mostly of simple oxides on GaN. A change of insulator within one group's values was 0.63 eV off, against 1.03 eV for predicting no change, but among the metal oxides alone it was hardly better than predicting no change. Barriers for electrons failed the same check (1.6 eV off, no better than no change), and oxynitrides, the interface's own dipole and the other properties are unchecked.", "properties": {"barrier for holes": {"bar": "missed, with an error in a change of 0.63 eV, where 0.5 was allowed and predicting no change gives 1.03", "least_change_taken_as_resolved": "0.65 eV"}}, "failed": {"barrier for electrons": "an error in a change of 1.63 eV, against a bar of 0.50 and 1.60 for predicting no change"}}, "known_limit": "Against 12 measured cases on GaN and SiC, ten of this method's conduction edges were within about 0.8 eV, as often high as low. MgO's was about 3 eV too low, and that of an oxide of Al and Ti 1.5 eV too high. So a change in the barrier for electrons between insulators was no better than predicting none.", "caveats": ["By our own rule, a cell is partly crystallised if its cations' strongest Bragg peak is over half a perfect crystal's. Glassy ones have 0.15 to 0.4 of it, and some lie between.", "The hybrid's gaps of these glasses can miss those of real films by about 2 eV either way. Silica's is 9.9 eV against a measured 8.9 (Afanas'ev and Stesmans, 2000), and MgO's barriers on GaN are 2.3 eV for holes and 0.1 for electrons, against a measured 1.2 and 2.8 (Supardan and colleagues, 2019)."], "quench_ps": 14.1, "partly_crystallised": false, "density_g_cm3": 4.179, "optical_permittivity_zz": 2.975, "gap_ev": {"r2scan": 4.154, "hse06": 5.563, "dielectric_dependent_pbe0": 7.183, "dielectric_dependent_pbe0_with_vibrations": 6.843}, "cations": {"Al": {"anions_around": 4.371, "median_bond_angstrom": 1.791}, "Ta": {"anions_around": 5.778, "median_bond_angstrom": 1.96}}, "largest_force_left_ev_angstrom": 0.031, "structure_from_learned_potential": {"lattice_angstrom": [[11.459, 0.0, 0.0], [0.0, 11.459, 0.0], [0.0, 0.0, 11.459]], "sites_fractional": [["O", 0.1064, 0.9038, 0.5624], ["O", 0.8663, 0.8404, 0.6984], ["O", 0.7149, 0.7497, 0.8744], ["O", 0.2942, 0.9016, 0.406], ["Al", 0.1577, 0.1914, 0.2419], ["Al", 0.539, 0.9621, 0.6233], ["Al", 0.4618, 0.2217, 0.723], ["Al", 0.0537, 0.3581, 0.4125], ["O", 0.265, 0.2902, 0.2114], ["O", 0.0391, 0.8107, 0.8698], ["O", 0.8683, 0.6491, 0.2441], ["Al", 0.9479, 0.3284, 0.771], ["Ta", 0.8737, 0.8257, 0.872], ["O", 0.3124, 0.2149, 0.7734], ["Al", 0.7034, 0.3167, 0.8159], ["Al", 0.8013, 0.7446, 0.1428], ["Al", 0.5558, 0.174, 0.4694], ["O", 0.2605, 0.6663, 0.543], ["O", 0.4408, 0.7294, 0.8247], ["Al", 0.3193, 0.9403, 0.254], ["O", 0.4959, 0.2319, 0.1241], ["Al", 0.0784, 0.2316, 0.9299], ["O", 0.2562, 0.5117, 0.116], ["Al", 0.5845, 0.5863, 0.0913], ["O", 0.6367, 0.5173, 0.2318], ["O", 0.4268, 0.3144, 0.5876], ["Al", 0.2242, 0.4917, 0.968], ["O", 0.211, 0.3457, 0.4235], ["O", 0.715, 0.2224, 0.9335], ["O", 0.5147, 0.1122, 0.613], ["O", 0.2403, 0.9959, 0.729], ["O", 0.0831, 0.452, 0.2753], ["O", 0.0655, 0.1632, 0.1139], ["Al", 0.2715, 0.0768, 0.8532], ["O", 0.5007, 0.5374, 0.675], ["O", 0.2164, 0.0495, 0.2261], ["O", 0.1066, 0.592, 0.9249], ["O", 0.5227, 0.8149, 0.0055], ["O", 0.8271, 0.9744, 0.921], ["Al", 0.7897, 0.5044, 0.2387], ["Al", 0.3097, 0.6523, 0.1567], ["Al", 0.7413, 0.5888, 0.9132], ["O", 0.5739, 0.5658, 0.9341], ["Ta", 0.7788, 0.01, 0.4156], ["O", 0.0282, 0.2285, 0.3191], ["O", 0.061, 0.7291, 0.4138], ["O", 0.6455, 0.7096, 0.6121], ["O", 0.2553, 0.5984, 0.3156], ["Al", 0.8177, 0.319, 0.0183], ["O", 0.8722, 0.4922, 0.3743], ["Al", 0.5422, 0.6244, 0.5537], ["Al", 0.9342, 0.1576, 0.2095], ["Ta", 0.4646, 0.108, 0.0221], ["O", 0.9134, 0.7869, 0.0455], ["O", 0.0807, 0.2579, 0.7641], ["O", 0.7608, 0.4336, 0.9001], ["O", 0.4679, 0.6837, 0.4167], ["O", 0.3421, 0.4946, 0.8746], ["Al", 0.459, 0.5697, 0.8212], ["Al", 0.3236, 0.2641, 0.4862], ["O", 0.1331, 0.9005, 0.0706], ["Ta", 0.0902, 0.7538, 0.0236], ["O", 0.4469, 0.9749, 0.172], ["Al", 0.5753, 0.804, 0.8555], ["O", 0.0586, 0.5133, 0.4836], ["O", 0.8327, 0.1738, 0.099], ["O", 0.3009, 0.1291, 0.0267], ["O", 0.4631, 0.6269, 0.1745], ["O", 0.8358, 0.4021, 0.1422], ["Al", 0.2167, 0.3378, 0.7764], ["O", 0.6134, 0.9045, 0.7463], ["O", 0.4934, 0.1521, 0.8712], ["O", 0.4063, 0.8985, 0.5925], ["Al", 0.4171, 0.2828, 0.2429], ["Al", 0.3755, 0.8114, 0.9432], ["O", 0.4333, 0.2128, 0.3802], ["O", 0.5597, 0.4986, 0.4642], ["Al", 0.7544, 0.0885, 0.9967], ["O", 0.1277, 0.0863, 0.9167], ["O", 0.9308, 0.3307, 0.5183], ["O", 0.201, 0.4541, 0.6835], ["O", 0.4086, 0.4297, 0.2879], ["O", 0.0806, 0.6725, 0.1721], ["Al", 0.5768, 0.9008, 0.1243], ["Al", 0.5105, 0.5402, 0.3206], ["O", 0.6656, 0.932, 0.536], ["Ta", 0.2591, 0.9756, 0.574], ["Al", 0.1577, 0.5647, 0.5962], ["Al", 0.167, 0.05, 0.0656], ["Al", 0.5684, 0.402, 0.5945], ["O", 0.2709, 0.7259, 0.0164], ["O", 0.8748, 0.6596, 0.5487], ["O", 0.6553, 0.28, 0.5165], ["Ta", 0.3108, 0.7299, 0.4051], ["Al", 0.0145, 0.5968, 0.7979], ["O", 0.7334, 0.4588, 0.6058], ["O", 0.3645, 0.9603, 0.9183], ["Al", 0.7197, 0.8326, 0.6403], ["O", 0.3052, 0.7883, 0.2334], ["O", 0.1798, 0.3488, 0.9338], ["O", 0.8746, 0.0402, 0.2861], ["O", 0.6375, 0.0839, 0.3757], ["O", 0.8827, 0.641, 0.8598], ["Al", 0.2467, 0.4416, 0.2628], ["Ta", 0.8771, 0.499, 0.5531], ["O", 0.6948, 0.838, 0.1925], ["O", 0.733, 0.6282, 0.0668], ["O", 0.0666, 0.6724, 0.6707], ["Ta", 0.9851, 0.7938, 0.5542], ["O", 0.8161, 0.2677, 0.718], ["O", 0.576, 0.3273, 0.7394], ["Al", 0.8007, 0.2543, 0.5642], ["Ta", 0.0184, 0.602, 0.3142], ["O", 0.9421, 0.3009, 0.9265], ["O", 0.8351, 0.113, 0.5209], ["O", 0.8729, 0.8735, 0.4679], ["O", 0.2611, 0.1271, 0.5202], ["O", 0.9552, 0.4737, 0.7143], ["O", 0.6217, 0.0258, 0.0435]]}, "structure_after_r2scan": {"lattice_angstrom": [[11.409, 0.017, 0.115], [0.017, 11.707, 0.202], [0.115, 0.202, 11.229]], "sites_fractional": [["O", 0.1013, 0.8965, 0.5439], ["O", 0.8628, 0.8346, 0.6969], ["O", 0.7109, 0.7564, 0.8923], ["O", 0.3053, 0.8911, 0.4091], ["Al", 0.1686, 0.1828, 0.2541], ["Al", 0.5356, 0.9713, 0.6208], ["Al", 0.4665, 0.2175, 0.7249], ["Al", 0.0572, 0.3576, 0.4179], ["O", 0.2699, 0.2873, 0.2181], ["O", 0.0357, 0.8072, 0.8653], ["O", 0.862, 0.6399, 0.2469], ["Al", 0.9513, 0.3293, 0.7792], ["Ta", 0.8669, 0.8281, 0.871], ["O", 0.3133, 0.2086, 0.77], ["Al", 0.7024, 0.3192, 0.8237], ["Al", 0.7958, 0.7313, 0.1393], ["Al", 0.5712, 0.1888, 0.4683], ["O", 0.2602, 0.6624, 0.5473], ["O", 0.4481, 0.7308, 0.8171], ["Al", 0.3214, 0.9335, 0.2541], ["O", 0.4997, 0.2463, 0.1142], ["Al", 0.083, 0.236, 0.9485], ["O", 0.2546, 0.5119, 0.1178], ["Al", 0.5855, 0.5765, 0.0922], ["O", 0.6323, 0.5056, 0.2324], ["O", 0.4314, 0.3145, 0.5871], ["Al", 0.222, 0.4923, 0.968], ["O", 0.2165, 0.357, 0.4277], ["O", 0.7155, 0.2225, 0.9443], ["O", 0.5272, 0.12, 0.6113], ["O", 0.1812, 0.0357, 0.6946], ["O", 0.0796, 0.4513, 0.2774], ["O", 0.078, 0.1687, 0.1195], ["Al", 0.2475, 0.0699, 0.8263], ["O", 0.5046, 0.5381, 0.6758], ["O", 0.2138, 0.0395, 0.234], ["O", 0.1017, 0.5891, 0.9275], ["O", 0.505, 0.8476, 0.9869], ["O", 0.8286, 0.9764, 0.9184], ["Al", 0.7866, 0.4955, 0.2425], ["Al", 0.3081, 0.651, 0.1528], ["Al", 0.7413, 0.5845, 0.9133], ["O", 0.5773, 0.5676, 0.9327], ["Ta", 0.7835, 0.0187, 0.4198], ["O", 0.037, 0.228, 0.3282], ["O", 0.0552, 0.7269, 0.4087], ["O", 0.6477, 0.7153, 0.5966], ["O", 0.2542, 0.5966, 0.3157], ["Al", 0.8177, 0.3151, 0.0277], ["O", 0.8665, 0.4854, 0.3817], ["Al", 0.5493, 0.6224, 0.55], ["Al", 0.9441, 0.1621, 0.2162], ["Ta", 0.4774, 0.1144, 0.03], ["O", 0.9098, 0.7809, 0.0449], ["O", 0.0826, 0.2589, 0.7705], ["O", 0.7599, 0.4309, 0.9077], ["O", 0.4673, 0.6772, 0.4135], ["O", 0.3448, 0.5081, 0.8807], ["Al", 0.4627, 0.5758, 0.8212], ["Al", 0.332, 0.2699, 0.4802], ["O", 0.1251, 0.8998, 0.0724], ["Ta", 0.0895, 0.7571, 0.0213], ["O", 0.4533, 0.974, 0.1805], ["Al", 0.5767, 0.8109, 0.8487], ["O", 0.0577, 0.5128, 0.4862], ["O", 0.8439, 0.1667, 0.1025], ["O", 0.3168, 0.1004, 0.0364], ["O", 0.4633, 0.6264, 0.1699], ["O", 0.8337, 0.3857, 0.1583], ["Al", 0.2179, 0.3318, 0.7762], ["O", 0.6199, 0.9032, 0.7316], ["O", 0.4997, 0.1388, 0.8689], ["O", 0.3885, 0.9341, 0.6143], ["Al", 0.4234, 0.2924, 0.2386], ["Al", 0.3633, 0.8146, 0.9209], ["O", 0.4502, 0.225, 0.3776], ["O", 0.5645, 0.498, 0.4646], ["Al", 0.7632, 0.0878, 0.0009], ["O", 0.129, 0.0946, 0.9252], ["O", 0.9363, 0.3297, 0.5283], ["O", 0.2061, 0.4521, 0.6866], ["O", 0.4069, 0.4322, 0.2882], ["O", 0.0777, 0.6692, 0.1719], ["Al", 0.5729, 0.8974, 0.118], ["Al", 0.5075, 0.5391, 0.3219], ["O", 0.6475, 0.9384, 0.5139], ["Ta", 0.2452, 0.9889, 0.5572], ["Al", 0.1565, 0.5605, 0.5983], ["Al", 0.1713, 0.0441, 0.07], ["Al", 0.5714, 0.4044, 0.6004], ["O", 0.2675, 0.7267, 0.0107], ["O", 0.8757, 0.6529, 0.5451], ["O", 0.6688, 0.2883, 0.523], ["Ta", 0.3094, 0.7232, 0.4029], ["Al", 0.0095, 0.5961, 0.8026], ["O", 0.7294, 0.4659, 0.6218], ["O", 0.3124, 0.9421, 0.8711], ["Al", 0.7258, 0.8367, 0.6081], ["O", 0.303, 0.7862, 0.2286], ["O", 0.1887, 0.3482, 0.9372], ["O", 0.8941, 0.0398, 0.296], ["O", 0.6616, 0.1129, 0.3687], ["O", 0.8748, 0.6429, 0.8536], ["Al", 0.2449, 0.4402, 0.2676], ["Ta", 0.8742, 0.496, 0.5598], ["O", 0.6824, 0.8178, 0.1807], ["O", 0.7376, 0.611, 0.0699], ["O", 0.0638, 0.6706, 0.6696], ["Ta", 0.984, 0.786, 0.5541], ["O", 0.8195, 0.2702, 0.7284], ["O", 0.5741, 0.3257, 0.7473], ["Al", 0.8098, 0.2479, 0.5737], ["Ta", 0.0132, 0.5978, 0.316], ["O", 0.9474, 0.3068, 0.9382], ["O", 0.8379, 0.1072, 0.5371], ["O", 0.8501, 0.8663, 0.4829], ["O", 0.262, 0.1321, 0.4797], ["O", 0.9578, 0.4732, 0.7209], ["O", 0.6302, 0.0284, 0.0557]]}, "run_times": ["r²SCAN and HSE06 on the channel's crystal in our DFT code (4 atoms): 11 s on 16 vCPUs (Intel Xeon).", "melt and quench of the insulator on the channel with PET-MAD, 10 runs (301 atoms): 743 to 2,340 s each on 16 vCPUs (AMD EPYC, Intel Xeon).", "r²SCAN relaxation of the stack in our DFT code, 10 runs (391 atoms): 323 to 954 s each on 16 vCPUs (AMD EPYC, Intel Xeon).", "melt, quench and vibrations of the glass with PET-MAD, on its energy's gradient, 6 runs (119 atoms): 4,141 to 4,448 s each on 4 vCPUs (AMD EPYC).", "r²SCAN relaxation of the glass in our DFT code, 6 runs (119 atoms): 109 to 292 s each on 16 vCPUs (AMD EPYC).", "levels of the glass in our DFT code, once with HSE06 and twice with dielectric-dependent PBE0, 6 runs (119 atoms): 168 to 453 s each on 16 vCPUs (AMD EPYC, Intel Xeon)."]}